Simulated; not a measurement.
{"stack_from_the_bottom_up": "Pd3Si-terminated Pd2Si(0001) | about 3 O atoms per nm² | Pd3Si2-terminated Pd2Si(0001)", "subject": "The electrical resistance and the adhesion of a join that holds foreign atoms, such as an etch, a precursor or the air leaves, as at the floor of a via in a chip's wiring.", "series": ["Conductors on both sides of about 3 O atoms per nm² (what changes is the conductor)", "O between two crystals of Pd3Si-terminated Pd2Si(0001) (what changes is its amount)"], "method": {"structure": "Plane-wave PAW r²SCAN in our DFT code, at 0 K, with a smooth cutoff centred on 540 eV and no spin–orbit coupling. The slab has 192 atoms and 109 Å², with vacuum beyond it and a dipole correction. Its crystals share one plane lattice, at which each bulk was relaxed along the normal. Each lead's outer planes keep that bulk's spacing, and the upper ones move as one block. The rest was relaxed with 8 k-points in the plane and 0.2 eV of Gaussian smearing, without spin.", "search": "The learned potentials PET-MAD-XS and PET-MAD proposed forms, in 1,755 relaxations and short anneals. Those varied each crystal's translation and twin, the foreign atoms' places, those of a compound's unlike atoms, and the number of each lead's atoms at its face (by whole formula units), which come from or go to its bulk. The first, independent searches ended 0.00, 0.02, 0.11 and 0.12 J/m² over PET-MAD's lowest, and others went on from their forms, so a lower one may well exist. r²SCAN relaxed 13 forms, and the lowest that kept both leads' crystals whole is given. The faces, their orientation and the repeat were chosen, and the foreign atoms were kept at the join and from forming a gas's molecules, so their loss wasn't tried.", "resistance": "Landauer transmission at zero bias between two semi-infinite perfect crystals, from plane-wave PAW DFT in our DFT code, in r²SCAN, PBEsol and LAK (the meta-GGA of Lebeda, Aschebrock and Kümmel), all on one structure. The junction's potential comes from a slab of 354 atoms, with about 15 Å or more of each crystal, k-points that span 38 Å or more, a Gaussian smearing of 0.1 eV and no search for lower electronic states. Each crystal's potential comes from a bulk run of its own. The plane waves fade out smoothly around 540 eV in r²SCAN, 510 eV in PBEsol and 570 eV in LAK. The conductance per area, G, is averaged over the electrons' energies at 300 K, with the atoms at rest, and is summed over 52 inequivalent k-points in r²SCAN, on a fixed mesh of 10×10. With G₁ and G₂ the perfect crystals' ballistic conductances, the specific resistance is 1/G − (1/G₁ + 1/G₂)/2, a formula that takes the arriving electrons' directions to be randomised. 1 fΩ m² is 10⁻¹⁵ Ω m².", "adhesion": "The work of separation is the least that was found for a cut at the join, with the foreign atoms free to take any place on either face, so a fast crack may need more. The leads' atoms only relax after each such move, though that can rebuild a face. None comes from or goes to the bulk on parting, so the faces keep any vacancies of the join. The potentials relaxed 758 partings, and r²SCAN their best 6. Those came from two independent searches, whose works agreed within 0.01 J/m². They tried other places for the foreign atoms only in cuts that ran among them or within about a plane of the nearest, though then from any depth, and only relaxed the other cuts. Each half keeps the stack's plane lattice, and was shaken and relaxed by r²SCAN, with no other search for reconstructions. The energies are single points with 16 k-points and 0.15 eV of smearing, extrapolated to none, each with a search for lower electronic states, which tries other magnetic orders in r²SCAN only. PBEsol and RPBE use r²SCAN's structures, scaled evenly to their own mean volume of the two leads."}, "checks_and_errors": {"resistance": "This method missed its lab check. On sharp joins of 27 pairs of elemental metals, the main method differed from the resistances measured in cold, mostly sputtered multilayers by a factor of 1.8 on average, with 16 too high, and several off by over threefold. A magnet counted by a quarter of the sum of its two spins' resistances. Without the 4 pairs that mix most in those samples the mean factor was 1.6. Where two pairs' measurements differ by over 75%, it ordered them rightly 83% of the time. Through a layer of h-BN it was many orders of magnitude under the one measurement, whose transferred sheet may not have been in clean contact. We found no usable measurement for a conducting liner, a residue or a compound's join. As a second code, SIESTA with TBtrans repeated 88 of our smaller junctions in PBEsol, on the same structures and by the same formula. Of those, 53 had a liner or residue, and 81 were drawn at random. It gave no result on 2 more. It hadn't finished 2 more. Our DFT code's whole resistance differed from SIESTA's by a median 1.9%, and by at most 17%.", "adhesion": "Works of adhesion missed our lab check, on 12 similar pairs, nearly all with Cu. Clean cells at 0 K differed from the measurements, most of which were made hot, by 99% of their size on average (10 too high).", "our_tests_of_these_stacks": "In 12 stacks, longer leads with refined k-points moved the resistance by under 4%, but by 9% through graphene. In eight, denser k-points moved the work by under 1%. The structure is far less sure. Nearly tied forms have differed twofold in resistance. In ten such joins a repeat of 1.6 to 2 times the area, with nearly the same amount, changed the resistance by a median 11% and by up to 33%. It changed the work by a median 11% and by up to 43%, except that the weakest join's doubled. Those changes include any misses of the searches. In 12 drawn at random, a search of twice the effort from another seed ended over 0.01 J/m² lower twice and higher twice, by up to 0.09 J/m² (about 4% of a typical work). ", "limits": "A join with foreign atoms is in the lowest form that was found with the conductors' faces free to rearrange, and not as a process would leave it. Leads of one conductor are aligned or twinned, so their clean join has no ordinary grain boundary and little or no resistance, whereas two conductors' has its own. The repeat is too small for wide islands. Semilocal functionals can make an oxide or a halide conduct too well."}, "layers_in_r²SCAN": {"lower Pd2Si": {"crystal": "Fe2P type", "surface_cells": 3, "principal_strains_in_the_plane_percent": [0.0, 0.0], "strain_along_the_normal_percent": 0.0}, "O": {"atoms": {"O": 3}, "atoms_per_nm2": 2.8, "range_of_their_heights_A": 2.24}, "upper Pd2Si": {"crystal": "Fe2P type", "surface_cells": 3, "principal_strains_in_the_plane_percent": [0.0, 0.0], "strain_along_the_normal_percent": 0.0, "least_angle_between_its_closest_rows_and_those_of_the_crystal_below_deg": 0, "orientation": "the lower lead's"}, "the_conductor's_atoms_at_the_join_beyond_two_perfect_faces": 0}, "resistance": {"by_method": {"r²SCAN": {"specific_resistance_fOhm_m2": 2.0, "conductance_per_fOhm_m2": 0.2435, "perfect_crystal's_ballistic_conductance_per_fOhm_m2": 0.476, "percent_of_channels_reflected": 48.8, "change_in_the_resistance_on_every_other_k_point_percent": -1.5}, "PBEsol": {"specific_resistance_fOhm_m2": 2.0, "conductance_per_fOhm_m2": 0.2427, "perfect_crystal's_ballistic_conductance_per_fOhm_m2": 0.473, "percent_of_channels_reflected": 48.7, "change_in_the_resistance_on_every_other_k_point_percent": -2.1}, "LAK": {"specific_resistance_fOhm_m2": 1.99, "conductance_per_fOhm_m2": 0.2451, "perfect_crystal's_ballistic_conductance_per_fOhm_m2": 0.479, "percent_of_channels_reflected": 48.8, "change_in_the_resistance_on_every_other_k_point_percent": -2.1}}, "range_across_methods_as_percent_of_their_mean": 0.6, "what_it_adds_to_a_via_of_10_by_10_nm_in_r²SCAN_ohm": 20.0}, "adhesion": {"the weakest cut": {"work_of_separation_J_m2": {"r²SCAN": 2.53, "PBEsol": 2.76, "RPBE": 1.73}, "O_atoms_on_each_half": {"lower": 1, "upper": 2}, "outer_layers_of_each_relaxed_half_ending_at_its_face": {"lower": "9 Pd + 3 Si / 9 Pd + 6 Si (over 0.6 Å) / 1 O", "upper": "9 Pd + 3 Si / 3 Si / 9 Pd + 3 Si / 2 O"}, "work_functions_of_the_parted_faces_in_r²SCAN_eV": {"lower half": 5.01, "upper half": 5.36}}}, "other_low_forms": [{"r²SCAN_energy_over_the_given_form_J_m2": 0.004, "r²SCAN_specific_resistance_fOhm_m2": 2.03}, {"r²SCAN_energy_over_the_given_form_J_m2": 0.04, "the_conductor's_atoms_at_the_join_beyond_two_perfect_faces": -3, "r²SCAN_specific_resistance_fOhm_m2": 1.93}], "with_copper_for_comparison": {"Cu(111) | about 3 O atoms per nm² | Cu(111)": {"specific_resistance_fOhm_m2": {"r²SCAN": 0.345, "PBEsol": 0.337, "LAK": 0.352}, "work_of_separation_J_m2": {"r²SCAN": 2.54, "PBEsol": 2.65, "RPBE": 1.66}}}, "bonds_and_charges_in_r²SCAN": {"O": {"its_atoms": {"O": {"atoms": 3, "mean_bader_charge_e": -1.55}}, "their_neighbours": {"O-O": {"shortest_A": 2.5}, "O-Si": {"shortest_A": 1.62, "within_2.12_A": {"for_each_atom": 1.7, "mean_A": 1.67}}, "O-Pd": {"shortest_A": 2.27, "within_2.46_A": {"for_each_atom": 2.0, "mean_A": 2.34}}}, "the_leads'_atoms_within_its_range_of_heights": {"Pd": {"atoms": 9, "mean_bader_charge_e": -0.27}, "Si": {"atoms": 4, "mean_bader_charge_e": 1.31}}, "the_leads'_atoms_that_it_touches_beyond_that_range": {"Pd": {"atoms": 4, "mean_bader_charge_e": -0.3}, "Si": {"atoms": 1, "mean_bader_charge_e": 1.48}}}, "the leads' deeper relaxed planes": {"lower Pd2Si": {"Pd": {"atoms": 25, "mean_bader_charge_e": -0.43}, "Si": {"atoms": 14, "mean_bader_charge_e": 0.81}}, "upper Pd2Si": {"Si": {"atoms": 12, "mean_bader_charge_e": 0.8}, "Pd": {"atoms": 27, "mean_bader_charge_e": -0.35}}}, "net_bader_charge_e_per_nm2": {"O": -4.3}}, "notes": ["From the bottom up, the repeat's layers of atoms around the O are 9 Pd + 3 Si / 9 Pd + 6 Si (over 0.7 Å) / 1 O / 9 Pd + 4 Si + 1 O (over 0.7 Å) / 9 Pd + 5 Si + 1 O (over 1.1 Å) / 9 Pd + 3 Si / 9 Pd + 6 Si, with 1.7, 1.1, 0.9, 1.9, 1.8 and 1.8 Å between their mean heights. The plane there that the fewest bonds between the leads' atoms cross has 66% as many as in the lower crystal, counting a bond as fading from 2.62 to 2.93 Å.", "On parting, 1 Pd + 1 Si of the leads moved by over 1 Å (up to 1.5), and the work includes whatever that rebuilding gains.", "In r²SCAN and LAK: a crystal's potential in the slab strays from its bulk's by over 0.15 eV somewhere, so the slab may be too short."], "structure": {"about": "The relaxed slab. Its first 39 atoms and its next 42 are perfect crystal, which the lower and the upper lead continue.", "cell_A": [[11.2092, 0.0, 0.0], [-5.6046, 9.7074, 0.0], [0.0, 0.0, 37.0]], "atoms_A": [["Pd", 7.473, 3.925, 10.001], ["Pd", 1.868, 0.689, 10.001], ["Pd", 1.868, 7.16, 10.001], ["Pd", 5.267, 7.745, 10.001], ["Pd", -0.338, 4.509, 10.001], ["Pd", 5.267, 1.274, 10.001], ["Pd", 9.679, 1.274, 10.001], ["Pd", -1.531, 7.745, 10.001], ["Pd", 4.074, 4.509, 10.001], ["Si", 7.473, 0.0, 10.001], ["Si", -3.736, 6.472, 10.001], ["Si", 1.868, 3.236, 10.001], ["Pd", 7.473, 1.713, 8.251], ["Pd", -3.736, 8.185, 8.251], ["Pd", 1.868, 4.949, 8.251], ["Pd", 3.352, 8.851, 8.251], ["Pd", -2.253, 5.615, 8.251], ["Pd", 3.352, 2.379, 8.251], ["Pd", 0.385, 2.379, 8.251], ["Pd", 0.385, 8.851, 8.251], ["Pd", 5.989, 5.615, 8.251], ["Si", -1.868, 3.236, 8.251], ["Si", 3.736, 0.0, 8.251], ["Si", 3.736, 6.472, 8.251], ["Si", 0.0, 0.0, 8.251], ["Si", 0.0, 6.472, 8.251], ["Si", 5.605, 3.236, 8.251], ["Pd", 7.473, 3.925, 6.5], ["Pd", 1.868, 0.689, 6.5], ["Pd", 1.868, 7.16, 6.5], ["Pd", 5.267, 7.745, 6.5], ["Pd", -0.338, 4.509, 6.5], ["Pd", 5.267, 1.274, 6.5], ["Pd", 9.679, 1.274, 6.5], ["Pd", -1.531, 7.745, 6.5], ["Pd", 4.074, 4.509, 6.5], ["Si", 7.473, 0.0, 6.5], ["Si", -3.736, 6.472, 6.5], ["Si", 1.868, 3.236, 6.5], ["Si", 5.509, 9.671, 26.114], ["Si", -0.096, 6.435, 26.114], ["Si", 5.509, 3.2, 26.114], ["Si", 9.245, 3.2, 26.114], ["Si", -1.964, 9.671, 26.114], ["Si", 3.64, 6.435, 26.114], ["Pd", 0.289, 2.343, 26.114], ["Pd", 0.289, 8.815, 26.114], ["Pd", 5.893, 5.579, 26.114], ["Pd", 3.256, 8.815, 26.114], ["Pd", -2.349, 5.579, 26.114], ["Pd", 3.256, 2.343, 26.114], ["Pd", 7.377, 1.677, 26.114], ["Pd", -3.832, 8.148, 26.114], ["Pd", 1.772, 4.913, 26.114], ["Si", 1.772, 9.671, 27.865], ["Si", 7.377, 6.435, 27.865], ["Si", 1.772, 3.2, 27.865], ["Pd", 9.583, 1.237, 27.865], ["Pd", -1.627, 7.709, 27.865], ["Pd", 3.978, 4.473, 27.865], ["Pd", 5.171, 7.709, 27.865], ["Pd", -0.434, 4.473, 27.865], ["Pd", 5.171, 1.237, 27.865], ["Pd", 7.377, 3.888, 27.865], ["Pd", 1.772, 0.653, 27.865], ["Pd", 1.772, 7.124, 27.865], ["Si", 5.509, 9.671, 29.616], ["Si", -0.096, 6.435, 29.616], ["Si", 5.509, 3.2, 29.616], ["Si", 9.245, 3.2, 29.616], ["Si", -1.964, 9.671, 29.616], ["Si", 3.64, 6.435, 29.616], ["Pd", 0.289, 2.343, 29.616], ["Pd", 0.289, 8.815, 29.616], ["Pd", 5.893, 5.579, 29.616], ["Pd", 3.256, 8.815, 29.616], ["Pd", -2.349, 5.579, 29.616], ["Pd", 3.256, 2.343, 29.616], ["Pd", 7.377, 1.677, 29.616], ["Pd", -3.832, 8.148, 29.616], ["Pd", 1.772, 4.913, 29.616], ["Pd", 8.129, 3.725, 17.253], ["Pd", 1.739, 0.728, 17.225], ["Pd", 1.366, 7.144, 17.194], ["Pd", 5.49, 8.189, 17.15], ["Pd", -0.228, 4.666, 17.174], ["Pd", 4.851, 0.754, 17.12], ["Pd", 9.634, 1.159, 17.161], ["Pd", -1.526, 7.661, 17.217], ["Pd", 3.834, 6.086, 17.256], ["Si", 1.751, 9.679, 17.19], ["Si", 7.451, 6.49, 17.197], ["Si", 1.833, 3.231, 17.3], ["Pd", 7.478, 1.628, 15.292], ["Pd", -3.658, 8.199, 15.338], ["Pd", 1.827, 5.027, 15.24], ["Pd", 3.306, 8.774, 15.398], ["Pd", -2.312, 5.637, 15.366], ["Pd", 3.358, 2.22, 15.113], ["Pd", 0.426, 2.458, 15.439], ["Pd", 0.42, 8.835, 15.26], ["Pd", 5.977, 5.804, 15.236], ["Si", -1.857, 3.206, 15.282], ["Si", -1.844, 9.621, 15.159], ["Si", 3.72, 6.506, 14.854], ["Si", -0.001, 0.071, 15.371], ["Si", -0.07, 6.463, 15.332], ["Si", 5.63, 3.182, 14.713], ["Pd", 7.591, 3.935, 13.543], ["Pd", 1.628, 0.65, 13.535], ["Pd", 1.832, 7.188, 13.462], ["Pd", 5.335, 7.947, 13.541], ["Pd", -0.435, 4.434, 13.562], ["Pd", 5.272, 1.135, 13.478], ["Pd", 9.766, 1.201, 13.594], ["Pd", -1.483, 7.681, 13.531], ["Pd", 4.032, 4.495, 13.483], ["Si", 1.926, 9.677, 13.541], ["Si", -3.688, 6.512, 13.544], ["Si", 1.786, 3.231, 13.564], ["Pd", 7.495, 1.713, 11.791], ["Pd", -3.705, 8.18, 11.755], ["Pd", 1.842, 4.936, 11.77], ["Pd", 3.358, 8.861, 11.751], ["Pd", -2.26, 5.621, 11.745], ["Pd", 3.331, 2.351, 11.794], ["Pd", 0.38, 2.4, 11.744], ["Pd", 0.395, 8.843, 11.724], ["Pd", 5.984, 5.633, 11.805], ["Si", -1.856, 3.239, 11.7], ["Si", -1.858, 9.692, 11.691], ["Si", 3.72, 6.484, 11.705], ["Si", 0.013, 0.008, 11.687], ["Si", -0.011, 6.462, 11.714], ["Si", 5.608, 3.231, 11.655], ["Si", 11.134, 0.009, 19.006], ["Si", -0.085, 6.438, 19.053], ["Si", 4.955, 3.905, 17.67], ["Si", 9.225, 3.164, 19.219], ["Si", -1.914, 9.636, 19.133], ["Si", 3.692, 6.473, 19.607], ["Pd", 0.27, 2.42, 18.989], ["Pd", 0.346, 8.839, 19.092], ["Pd", 5.913, 5.67, 19.016], ["Pd", 3.254, 8.746, 18.961], ["Pd", -2.336, 5.623, 19.042], ["Pd", 3.139, 2.223, 19.352], ["Pd", 7.323, 1.655, 19.05], ["Pd", -3.715, 8.172, 19.045], ["Pd", 1.812, 4.942, 19.117], ["Si", 1.798, 9.676, 20.806], ["Si", 7.44, 6.461, 20.812], ["Si", 1.66, 3.204, 20.865], ["Pd", 9.593, 1.201, 20.76], ["Pd", -1.552, 7.676, 20.858], ["Pd", 3.934, 4.482, 20.938], ["Pd", 5.291, 7.89, 20.8], ["Pd", -0.48, 4.464, 20.842], ["Pd", 5.101, 1.048, 20.979], ["Pd", 7.517, 3.913, 20.865], ["Pd", 1.48, 0.609, 20.866], ["Pd", 1.689, 7.146, 20.87], ["Si", 5.513, 9.676, 22.682], ["Si", -0.107, 6.435, 22.676], ["Si", 5.509, 3.173, 22.401], ["Si", 9.207, 3.227, 22.634], ["Si", -1.932, 9.658, 22.656], ["Si", 3.643, 6.42, 22.638], ["Pd", 0.231, 2.375, 22.645], ["Pd", 0.333, 8.779, 22.691], ["Pd", 5.905, 5.597, 22.531], ["Pd", 3.271, 8.801, 22.581], ["Pd", -2.346, 5.611, 22.655], ["Pd", 3.2, 2.312, 22.568], ["Pd", 7.396, 1.666, 22.56], ["Pd", -3.782, 8.146, 22.624], ["Pd", 1.735, 4.919, 22.628], ["Si", 1.79, 9.69, 24.356], ["Si", 7.346, 6.42, 24.354], ["Si", 1.786, 3.196, 24.355], ["Pd", 9.568, 1.235, 24.373], ["Pd", -1.628, 7.717, 24.406], ["Pd", 4.009, 4.44, 24.325], ["Pd", 5.173, 7.696, 24.349], ["Pd", -0.439, 4.484, 24.4], ["Pd", 5.187, 1.29, 24.34], ["Pd", 7.327, 3.878, 24.344], ["Pd", 1.761, 0.656, 24.367], ["Pd", 1.831, 7.117, 24.392], ["O", 3.451, 3.559, 16.942], ["O", 5.865, 3.704, 16.293], ["O", 5.249, 2.573, 18.536]]}, "run_times": ["r²SCAN relaxation of a bulk crystal, in our DFT code (9 atoms): 15 s on 16 vCPUs (AMD EPYC).", "r²SCAN relaxation of the bulk crystals on their common plane lattice, in our DFT code (9 atoms): 73 s on 16 vCPUs (Intel Xeon).", "search for the stack's forms with the learned potentials PET-MAD-XS and PET-MAD, 7 runs (189 to 192 atoms): 2,700 to 6,452 s each on 16 vCPUs (AMD EPYC, Intel Xeon).", "r²SCAN relaxation of the stack, in our DFT code, 7 runs (186 to 192 atoms): 404 to 1,267 s each on 32 vCPUs (AMD EPYC, Intel Xeon).", "r²SCAN single point of a strained bulk crystal, in our DFT code (9 atoms): 64 s on 16 vCPUs (AMD EPYC).", "r²SCAN relaxation of the stack, in our DFT code, 6 runs (189 to 192 atoms): 26 to 46 s each on one H100.", "r²SCAN single point, in our DFT code, 5 runs (82 to 192 atoms): 38 to 100 s each on one H100.", "search for the weakest cut with the learned potentials PET-MAD-XS and PET-MAD, 2 runs (192 atoms): 754 to 817 s each on 16 vCPUs (AMD EPYC).", "r²SCAN relaxation of one of the parted halves, in our DFT code, 11 runs (82 to 97 atoms): 147 to 837 s each on 16 vCPUs (AMD EPYC, Intel Xeon).", "r²SCAN relaxation of one of the parted halves, in our DFT code (110 atoms): 150 s on 32 vCPUs (AMD EPYC).", "r²SCAN single point, in our DFT code, in which at least one calculation stopped for want of memory: 1,073 s on 16 vCPUs (AMD EPYC).", "PBEsol relaxation of a bulk crystal, in our DFT code (9 atoms): 45 s on 16 vCPUs (Intel Xeon).", "PBEsol single point, in our DFT code, in which at least one calculation stopped for want of memory: 566 s on 16 vCPUs (AMD EPYC).", "PBEsol single point, in our DFT code, 2 runs (82 to 192 atoms): 29 to 61 s each on one H100.", "RPBE relaxation of a bulk crystal, in our DFT code (9 atoms): 29 s on 16 vCPUs (AMD EPYC).", "RPBE single point, in our DFT code, in which at least one calculation stopped for want of memory: 1,402 s on 16 vCPUs (Intel Xeon Platinum 8488C).", "RPBE single point, in our DFT code, 2 runs (82 to 192 atoms): 24 to 57 s each on one H100.", "PBEsol single point, in our DFT code (110 atoms): 1,133 s on 32 vCPUs (Intel Xeon).", "RPBE single point, in our DFT code (110 atoms): 485 s on 32 vCPUs (AMD EPYC).", "PBEsol single point, in our DFT code, in which at least one calculation stopped for want of memory: 1,621 s on 32 vCPUs (AMD EPYC).", "RPBE single point, in our DFT code, in which at least one calculation stopped for want of memory: 3,715 s on 32 vCPUs (Intel Xeon).", "r²SCAN transmission in our DFT code, 3 runs (351 to 354 atoms): 201 to 206 s each on one H100.", "PBEsol transmission in our DFT code (354 atoms): 186 s on one H100.", "LAK transmission in our DFT code (354 atoms): 224 s on one H100."]}